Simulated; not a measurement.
{"material": "ZrSe₃ on Cu₂WS₄", "family": "stacked monolayers of unlike semiconductors", "design": {"first": "Cu2WS4", "second": "ZrSe3"}, "what": "The band offsets of one monolayer on another. The barrier for an electron is the second sheet's conduction edge less the first's, and for a hole the first's valence edge less the second's. Where a sheet's two faces are of different elements, the one named last faces the other sheet. A polar sheet's free structure may be given either way up. No sheet's stability was tested. Structures are Cartesian, in Å.", "method": "Each free sheet is relaxed in r²SCAN+rVV10 within its structure type, after a rough relaxation in PBEsol. Its band edges against the vacuum are HSE06's, with r²SCAN's shift by spin–orbit coupling. A slightly strained common cell, relaxed in r²SCAN+rVV10, adds the dipole that joining makes. It stands for a twisted or incommensurate stack, on which the spacing and binding depend. The sheets' mixing of states and screening of each other are left out, as are excitons, and an alloy is one ordered cell. All is in VASP, without spin polarisation.", "check_against_measurements": {"summary": "No barrier for electrons was scored against a measurement in this family. Five between dichalcogenides of Mo, W or Pt were missed by 0.07 eV on average (Baranowski 2017, Li 2021, Catanzaro 2023, Zhao 2024, Zhang 2025). The one that was found for another sheet, from MoS₂ into BN, is converted from two measurements for holes that disagree (Xing 2020, Huberich 2026), and the calculation is 1.3 eV under their mean. The barrier for holes failed its check, mostly through doubtful measurements that it missed by up to 2.8 eV, as from WSe₂ into SnS₂ (Zribi 2019). It was 0.4 to 0.5 eV too small into BN from three dichalcogenides (Ulstrup 2019, Sushko 2020, Magorrian 2022), and 0.4 too large from MoSe₂ into PbI₂ (Xiao 2020). From WS₂ into GaS it is 0.97 eV, against 0.58 for stoichiometric GaS and 0.92 for a sulphur-poor film (Lu 2021). The least change below is a guess from those misses. No binding energy was checked.", "properties": {"barrier for electrons": {"bar": "unchecked", "least_change_taken_as_resolved": "0.6 eV"}}, "failed": {"barrier for holes": "an error in a change of 1.12 eV, against a bar of 0.35 and 1.07 for predicting no change, mostly through three doubtful measurements among nine"}}, "caution": "Some of these results are doubtful; see the notes after them.", "first": {"name": "Cu2WS4", "formula": "Cu2WS4", "structure_type": "tetrahedra that share edges", "edges_against_the_facing_vacuum_eV": {"r2SCAN": {"valence": -5.864, "conduction": -4.085}, "HSE06": {"valence": -6.38, "conduction": -3.859}, "HSE06_with_spin_orbit_shift": {"valence": -6.376, "conduction": -3.891}}, "edges_in_this_cell's_zone": ["0.82 Å⁻¹ from Γ", "0.06 Å⁻¹ from Γ"], "gap_eV": 2.485, "least_direct_gap_eV": 2.894, "vacuum_rise_from_far_to_facing_side_eV": 0.0, "before_relaxing": {"symbols": ["Cu", "S", "S", "W", "S", "S", "Cu"], "cell": [[5.444, 0.0, 0.0], [0.0, 5.444, 0.0], [0.0, 0.0, 16.394408]], "positions": [[2.722, 0.0, 8.197204], [1.296216, 1.296216, 7.0], [4.147784, 1.296216, 9.394408], [0.0, 0.0, 8.197204], [1.296216, 4.147784, 9.394408], [4.147784, 4.147784, 7.0], [0.0, 2.722, 8.197204]]}, "relaxed": {"symbols": ["Cu", "S", "S", "W", "S", "S", "Cu"], "cell": [[5.394878, 0.0, 0.0], [0.0, 5.394878, 0.0], [0.0, 0.0, 16.58232]], "positions": [[2.697439, 0.0, 8.29116], [1.288428, 1.288428, 7.0], [4.10645, 1.288428, 9.58232], [0.0, 0.0, 8.29116], [1.288428, 4.10645, 9.58232], [4.10645, 4.10645, 7.0], [0.0, 2.697439, 8.29116]]}}, "second": {"name": "ZrSe3", "formula": "ZrSe3", "structure_type": "chains of trigonal prisms, like ZrSe₃", "edges_against_the_facing_vacuum_eV": {"r2SCAN": {"valence": -5.631, "conduction": -4.781}, "HSE06": {"valence": -5.872, "conduction": -4.564}, "HSE06_with_spin_orbit_shift": {"valence": -5.779, "conduction": -4.558}}, "edges_in_this_cell's_zone": ["Γ", "0.58 Å⁻¹ from Γ"], "gap_eV": 1.222, "least_direct_gap_eV": 1.316, "vacuum_rise_from_far_to_facing_side_eV": 0.0, "before_relaxing": {"symbols": ["Zr", "Se", "Se", "Se", "Zr", "Se", "Se", "Se"], "cell": [[3.77, 0.0, 0.0], [0.0, 5.41, 0.0], [0.0, 0.0, 20.20238]], "positions": [[2.8275, 0.740069, 8.630233], [0.9425, 1.890623, 7.0], [2.8275, 3.430398, 9.604625], [0.9425, 4.950692, 7.056215], [0.9425, 3.436459, 11.572147], [0.9425, 0.74613, 10.597755], [2.8275, 2.285904, 13.20238], [2.8275, 4.635835, 13.146165]]}, "relaxed": {"symbols": ["Zr", "Se", "Se", "Se", "Zr", "Se", "Se", "Se"], "cell": [[3.763781, 0.0, 0.0], [0.0, 5.453173, 0.0], [0.0, 0.0, 20.240007]], "positions": [[2.822836, 0.739144, 8.64573], [0.940945, 1.901928, 7.0], [2.822836, 3.465939, 9.609542], [0.940945, 5.005818, 7.026639], [0.940945, 3.470714, 11.594277], [0.940945, 0.743919, 10.630465], [2.822836, 2.307929, 13.240007], [2.822836, 4.657212, 13.213368]]}}, "alignment": "type I, with both carriers lowest in ZrSe₃", "barriers_from_first_into_second_eV": {"electron": -0.737, "hole": -0.526}, "stack": {"principal_strains": [[-0.0047, -0.0251], [0.0272, 0.0047]], "spacing_A": 3.39, "rigid_binding_meV_per_A2": 13.31, "rise_of_second_sheet_by_the_dipole_eV": -0.071, "before_relaxing": {"symbols": ["Cu", "S", "S", "W", "S", "S", "Cu", "Cu", "S", "S", "W", "S", "S", "Cu", "Cu", "S", "S", "W", "S", "S", "Cu", "Cu", "S", "S", "W", "S", "S", "Cu", "Cu", "S", "S", "W", "S", "S", "Cu", "Cu", "S", "S", "W", "S", "S", "Cu", "Cu", "S", "S", "W", "S", "S", "Cu", "Cu", "S", "S", "W", "S", "S", "Cu", "Cu", "S", "S", "W", "S", "S", "Cu", "Zr", "Se", "Se", "Se", "Zr", "Se", "Se", "Se", "Zr", "Se", "Se", "Se", "Zr", "Se", "Se", "Se", "Zr", "Se", "Se", "Se", "Zr", "Se", "Se", "Se", "Zr", "Se", "Se", "Se", "Zr", "Se", "Se", "Se", "Zr", "Se", "Se", "Se", "Zr", "Se", "Se", "Se", "Zr", "Se", "Se", "Se", "Zr", "Se", "Se", "Se", "Zr", "Se", "Se", "Se", "Zr", "Se", "Se", "Se", "Zr", "Se", "Se", "Se", "Zr", "Se", "Se", "Se", "Zr", "Se", "Se", "Se", "Zr", "Se", "Se", "Se", "Zr", "Se", "Se", "Se", "Zr", "Se", "Se", "Se", "Zr", "Se", "Se", "Se", "Zr", "Se", "Se", "Se", "Zr", "Se", "Se", "Se", "Zr", "Se", "Se", "Se"], "cell": [[16.098699, 0.0, 0.0], [5.482599, 15.788654, 0.0], [0.0, 0.0, 26.161327]], "positions": [[13.49316, 10.525769, 8.29116], [14.885426, 9.268864, 7.0], [12.082366, 9.268864, 9.58232], [16.176276, 10.525769, 8.29116], [14.865164, 6.519789, 9.58232], [12.062105, 6.519789, 7.0], [16.156882, 7.894327, 8.29116], [13.454371, 5.262885, 8.29116], [14.846637, 4.00598, 7.0], [12.043578, 4.00598, 9.58232], [16.137488, 5.262885, 8.29116], [14.826376, 1.256905, 9.58232], [12.023317, 1.256905, 7.0], [16.118093, 2.631442, 8.29116], [8.126927, 10.525769, 8.29116], [9.519193, 9.268864, 7.0], [6.716133, 9.268864, 9.58232], [10.810043, 10.525769, 8.29116], [9.498931, 6.519789, 9.58232], [6.695872, 6.519789, 7.0], [10.790649, 7.894327, 8.29116], [8.088138, 5.262885, 8.29116], [9.480404, 4.00598, 7.0], [6.677345, 4.00598, 9.58232], [10.771255, 5.262885, 8.29116], [9.460143, 1.256905, 9.58232], [6.657084, 1.256905, 7.0], [10.75186, 2.631442, 8.29116], [8.04935, 0.0, 8.29116], [14.924214, 14.531749, 7.0], [12.121155, 14.531749, 9.58232], [10.732466, 0.0, 8.29116], [14.903953, 11.782674, 9.58232], [12.100894, 11.782674, 7.0], [16.195671, 13.157211, 8.29116], [18.859393, 10.525769, 8.29116], [4.15296, 9.268864, 7.0], [17.4486, 9.268864, 9.58232], [5.44381, 10.525769, 8.29116], [4.132698, 6.519789, 9.58232], [17.428338, 6.519789, 7.0], [5.424416, 7.894327, 8.29116], [2.721905, 5.262885, 8.29116], [4.114171, 4.00598, 7.0], [17.409811, 4.00598, 9.58232], [5.405022, 5.262885, 8.29116], [4.09391, 1.256905, 9.58232], [1.290851, 1.256905, 7.0], [5.385627, 2.631442, 8.29116], [2.683117, 0.0, 8.29116], [9.557981, 14.531749, 7.0], [6.754922, 14.531749, 9.58232], [5.366233, 0.0, 8.29116], [9.53772, 11.782674, 9.58232], [6.734661, 11.782674, 7.0], [10.829437, 13.157211, 8.29116], [13.415583, 0.0, 8.29116], [20.290447, 14.531749, 7.0], [17.487388, 14.531749, 9.58232], [0.0, 0.0, 8.29116], [4.171487, 11.782674, 9.58232], [17.467127, 11.782674, 7.0], [5.463204, 13.157211, 8.29116], [8.716153, 15.685214, 17.515597], [1.839345, 1.67663, 19.161327], [4.147391, 2.528204, 16.551785], [2.879558, 4.67221, 19.134688], [2.365095, 3.190673, 14.56705], [1.451259, 0.55903, 15.530862], [3.759305, 1.410603, 12.92132], [4.546625, 3.677908, 12.947959], [5.061088, 5.159445, 17.515597], [3.666878, 6.939515, 19.161327], [5.974924, 7.791089, 16.551785], [4.70709, 9.935094, 19.134688], [4.192628, 8.453558, 14.56705], [3.278792, 5.821914, 15.530862], [5.586838, 6.673487, 12.92132], [6.374158, 8.940792, 12.947959], [6.888621, 10.42233, 17.515597], [5.49441, 12.202399, 19.161327], [7.802457, 13.053973, 16.551785], [6.534623, 15.197979, 19.134688], [6.020161, 13.716442, 14.56705], [5.106325, 11.084799, 15.530862], [7.414371, 11.936372, 12.92132], [8.201691, 14.203677, 12.947959], [8.628879, 3.843724, 17.515597], [7.234669, 5.623793, 19.161327], [9.542716, 6.475368, 16.551785], [8.274882, 8.619373, 19.134688], [7.76042, 7.137837, 14.56705], [6.846583, 4.506193, 15.530862], [9.154629, 5.357766, 12.92132], [9.941949, 7.625071, 12.947959], [10.456412, 9.106609, 17.515597], [9.062202, 10.886678, 19.161327], [11.370248, 11.738252, 16.551785], [10.102415, 13.882258, 19.134688], [9.587952, 12.400721, 14.56705], [8.674116, 9.769078, 15.530862], [10.982162, 10.620651, 12.92132], [11.769482, 12.887956, 12.947959], [12.283945, 14.369493, 17.515597], [5.407136, 0.360909, 19.161327], [7.715183, 1.212483, 16.551785], [6.447349, 3.356489, 19.134688], [5.932887, 1.874952, 14.56705], [10.501649, 15.031962, 15.530862], [12.809695, 15.883535, 12.92132], [8.114416, 2.362187, 12.947959], [12.196671, 2.528003, 17.515597], [10.802461, 4.308072, 19.161327], [13.110507, 5.159646, 16.551785], [11.842674, 7.303652, 19.134688], [11.328211, 5.822116, 14.56705], [10.414375, 3.190472, 15.530862], [12.722421, 4.042045, 12.92132], [13.509741, 6.30935, 12.947959], [14.024204, 7.790887, 17.515597], [12.629994, 9.570957, 19.161327], [14.93804, 10.422531, 16.551785], [13.670206, 12.566537, 19.134688], [13.155744, 11.085, 14.56705], [12.241908, 8.453357, 15.530862], [14.549954, 9.30493, 12.92132], [15.337274, 11.572235, 12.947959], [15.851737, 13.053772, 17.515597], [14.457526, 14.833841, 19.161327], [16.765573, 15.685416, 16.551785], [10.015141, 2.040768, 19.134688], [9.500678, 0.559231, 14.56705], [14.069441, 13.716241, 15.530862], [16.377487, 14.567814, 12.92132], [11.682208, 1.046465, 12.947959], [15.764462, 1.212282, 17.515597], [14.370252, 2.992351, 19.161327], [16.678299, 3.843925, 16.551785], [15.410465, 5.987931, 19.134688], [14.896003, 4.506394, 14.56705], [13.982166, 1.874751, 15.530862], [16.290212, 2.726324, 12.92132], [17.077532, 4.993629, 12.947959], [17.591995, 6.475166, 17.515597], [16.197785, 8.255236, 19.161327], [18.505832, 9.10681, 16.551785], [17.237998, 11.250816, 19.134688], [16.723536, 9.769279, 14.56705], [15.809699, 7.137635, 15.530862], [18.117745, 7.989209, 12.92132], [18.905065, 10.256513, 12.947959], [19.419528, 11.738051, 17.515597], [18.025318, 13.51812, 19.161327], [20.333364, 14.369694, 16.551785], [13.582932, 0.725046, 19.134688], [18.551068, 15.032164, 14.56705], [17.637232, 12.40052, 15.530862], [19.945278, 13.252093, 12.92132], [20.732598, 15.519398, 12.947959]]}, "relaxed": {"symbols": ["Cu", "S", "S", "W", "S", "S", "Cu", "Cu", "S", "S", "W", "S", "S", "Cu", "Cu", "S", "S", "W", "S", "S", "Cu", "Cu", "S", "S", "W", "S", "S", "Cu", "Cu", "S", "S", "W", "S", "S", "Cu", "Cu", "S", "S", "W", "S", "S", "Cu", "Cu", "S", "S", "W", "S", "S", "Cu", "Cu", "S", "S", "W", "S", "S", "Cu", "Cu", "S", "S", "W", "S", "S", "Cu", "Zr", "Se", "Se", "Se", "Zr", "Se", "Se", "Se", "Zr", "Se", "Se", "Se", "Zr", "Se", "Se", "Se", "Zr", "Se", "Se", "Se", "Zr", "Se", "Se", "Se", "Zr", "Se", "Se", "Se", "Zr", "Se", "Se", "Se", "Zr", "Se", "Se", "Se", "Zr", "Se", "Se", "Se", "Zr", "Se", "Se", "Se", "Zr", "Se", "Se", "Se", "Zr", "Se", "Se", "Se", "Zr", "Se", "Se", "Se", "Zr", "Se", "Se", "Se", "Zr", "Se", "Se", "Se", "Zr", "Se", "Se", "Se", "Zr", "Se", "Se", "Se", "Zr", "Se", "Se", "Se", "Zr", "Se", "Se", "Se", "Zr", "Se", "Se", "Se", "Zr", "Se", "Se", "Se", "Zr", "Se", "Se", "Se", "Zr", "Se", "Se", "Se"], "cell": [[16.098699, 0.0, 0.0], [5.482599, 15.788654, 0.0], [0.0, 0.0, 26.180957]], "positions": [[13.486213, 10.521654, 8.316421], [14.879487, 9.258487, 7.005194], [12.089785, 9.254171, 9.642571], [16.169686, 10.528843, 8.311311], [14.867929, 6.529879, 9.638922], [12.07007, 6.527876, 7.003201], [16.157877, 7.895607, 8.322363], [13.457947, 5.26425, 8.322375], [14.842363, 4.00163, 7.007104], [12.045273, 3.989597, 9.619341], [16.142408, 5.26111, 8.315025], [14.810304, 1.275473, 9.634854], [12.024051, 1.267376, 7.009646], [16.113954, 2.630796, 8.318861], [8.128598, 10.533223, 8.31713], [9.519276, 9.267921, 7.008099], [6.735334, 9.249859, 9.612459], [10.810079, 10.526583, 8.324927], [9.481117, 6.538715, 9.606192], [6.692979, 6.522256, 7.010452], [10.795096, 7.897077, 8.318246], [8.084547, 5.255952, 8.318567], [9.471863, 3.995398, 7.0], [6.682073, 3.996322, 9.650226], [10.768152, 5.263167, 8.303733], [9.454742, 1.261234, 9.642763], [6.666396, 1.266557, 7.006037], [10.742363, 2.62835, 8.319046], [8.051705, 0.000549, 8.32485], [14.921869, 14.52579, 7.010653], [12.129454, 14.518596, 9.626515], [16.219014, 15.786331, 8.319291], [14.879659, 11.806077, 9.610917], [12.100455, 11.78708, 7.009423], [16.199059, 13.158865, 8.31684], [18.856321, 10.527747, 8.323827], [4.146144, 9.262546, 7.006998], [17.447789, 9.265151, 9.635244], [5.444958, 10.524939, 8.312807], [4.114371, 6.533485, 9.637685], [17.43213, 6.528509, 7.005414], [5.418665, 7.892037, 8.319615], [2.725151, 5.263586, 8.31542], [4.115536, 3.999582, 7.009564], [17.429969, 3.984409, 9.617547], [5.402001, 5.262777, 8.32635], [4.081788, 1.273911, 9.612747], [1.290955, 1.263154, 7.01195], [5.39413, 2.633455, 8.319437], [8.161295, 15.784354, 8.320713], [9.551876, 14.517472, 7.007181], [6.756161, 14.521396, 9.642921], [10.849712, 15.787718, 8.307581], [9.531765, 11.798179, 9.644142], [6.736115, 11.795219, 7.006402], [10.82804, 13.156111, 8.322819], [13.416798, 0.002895, 8.318352], [20.286961, 14.524593, 7.010992], [17.50963, 14.513799, 9.624952], [16.093753, 0.002211, 8.32299], [4.167401, 11.791481, 9.637055], [17.471238, 11.78811, 7.005175], [5.460361, 13.158155, 8.324513], [8.716696, 15.684079, 17.546554], [1.850255, 1.65118, 19.17943], [4.148858, 2.532065, 16.61418], [2.873533, 4.707901, 19.165923], [2.363715, 3.198862, 14.644458], [1.448462, 0.558659, 15.577548], [3.738193, 1.425274, 13.061331], [4.542942, 3.632837, 12.991749], [5.061497, 5.158212, 17.54997], [3.676818, 6.915311, 19.179677], [5.975032, 7.787151, 16.617395], [4.701864, 9.970851, 19.165408], [4.19301, 8.446614, 14.645757], [3.279167, 5.820607, 15.577747], [5.595272, 6.700076, 13.000704], [6.378556, 8.915205, 13.068852], [6.888283, 10.421606, 17.547822], [5.504918, 12.178422, 19.179216], [7.803581, 13.051415, 16.606268], [6.529299, 15.232528, 19.165083], [6.021746, 13.714509, 14.634821], [5.104648, 11.085066, 15.576407], [7.40014, 11.966649, 12.980141], [8.224269, 14.166402, 13.024654], [8.629643, 3.843084, 17.552408], [7.241902, 5.598874, 19.180957], [9.542767, 6.476553, 16.621226], [8.266615, 8.655346, 19.164704], [7.763512, 7.133231, 14.648773], [6.84619, 4.504183, 15.577959], [9.154205, 5.382909, 13.011564], [9.948142, 7.594835, 13.036817], [10.457527, 9.107086, 17.552374], [9.069161, 10.862954, 19.180031], [11.371764, 11.740813, 16.611596], [10.093859, 13.917515, 19.164311], [9.590812, 12.394778, 14.635837], [8.675367, 9.767202, 15.579133], [10.967884, 10.643539, 13.011766], [11.783426, 12.846579, 13.013919], [12.284855, 14.369014, 17.551944], [5.413456, 0.336636, 19.180015], [7.715278, 1.212296, 16.612911], [6.439667, 3.39108, 19.165011], [5.935103, 1.88268, 14.644281], [10.503763, 15.028913, 15.577552], [7.318154, 0.131822, 13.000726], [8.121574, 2.338293, 13.02905], [12.197434, 2.526463, 17.548183], [10.812926, 4.283227, 19.179408], [13.11178, 5.161299, 16.61784], [11.837038, 7.339613, 19.166104], [11.326038, 5.823972, 14.652052], [10.412835, 3.190498, 15.578439], [12.72445, 4.056038, 13.052561], [13.498296, 6.274723, 13.027225], [14.024295, 7.790428, 17.5498], [12.640174, 9.547063, 19.179687], [14.937731, 10.416854, 16.612279], [13.665333, 12.602044, 19.165144], [13.156464, 11.078977, 14.638938], [12.241688, 8.453824, 15.577534], [14.545751, 9.338604, 12.974502], [15.362521, 11.540553, 13.068377], [15.851896, 13.052791, 17.546564], [14.468359, 14.809515, 19.179159], [16.76669, 15.686285, 16.609872], [10.009425, 2.07606, 19.165029], [9.502737, 0.567008, 14.639397], [14.066651, 13.716986, 15.576881], [16.347201, 14.593152, 13.022922], [11.694553, 1.003386, 12.996169], [15.76527, 1.210502, 17.552831], [14.376625, 2.967643, 19.180783], [16.677873, 3.840638, 16.620323], [15.402737, 6.023169, 19.164905], [14.900745, 4.510517, 14.651967], [13.983017, 1.871209, 15.578109], [16.286315, 2.759825, 13.001054], [17.079239, 4.971081, 13.040576], [17.593251, 6.474545, 17.552405], [16.205294, 8.230742, 19.18057], [18.507515, 9.108279, 16.615709], [17.22948, 11.286337, 19.164354], [16.725734, 9.757014, 14.64475], [15.809886, 7.135358, 15.579287], [18.11673, 8.003666, 13.014185], [18.912859, 10.213988, 13.017613], [19.42067, 11.738645, 17.551835], [18.031873, 13.493992, 19.179858], [20.333793, 14.369356, 16.609158], [13.574686, 0.759739, 19.164871], [18.550472, 15.035362, 14.636], [17.639289, 12.39728, 15.578274], [19.926415, 13.284079, 13.004886], [20.750328, 15.483637, 13.02211]]}}, "notes_on_the_results": {"warnings": ["One barrier is too near zero for this method to settle the type of alignment."]}, "run_times": ["r²SCAN+rVV10 relaxation of a free sheet in VASP, on 6×6 k-points (7 atoms): 570 s on 16 vCPUs (AMD EPYC).", "r²SCAN and HSE06 bands of a free sheet in VASP, on 10×10 k-points (7 atoms): 1,432 s on 16 vCPUs (AMD EPYC).", "r²SCAN bands of a free sheet with spin–orbit coupling in VASP, on 20×20 k-points (7 atoms): 1,313 s on 16 vCPUs (Intel Xeon).", "r²SCAN+rVV10 relaxation of a free sheet in VASP, on 9×6 k-points (8 atoms): 1,345 s on 16 vCPUs (Intel Xeon).", "r²SCAN and HSE06 bands of a free sheet in VASP, on 12×10 k-points (8 atoms): 1,225 s on 60 vCPUs (Intel Xeon).", "r²SCAN bands of a free sheet with spin–orbit coupling in VASP, on 12×10 k-points (8 atoms): 183 s on 60 vCPUs (Intel Xeon).", "r²SCAN+rVV10 search for the stack's spacing in VASP, on 2×2 k-points (159 atoms): 11,065 s on 60 vCPUs (AMD EPYC).", "r²SCAN+rVV10 relaxation of the stack in VASP, on 2×2 k-points, 2 runs (159 atoms): 8,407 to 10,255 s each on 60 vCPUs (AMD EPYC).", "r²SCAN+rVV10 energy and dipole of the stack in VASP, on 2×2 k-points (159 atoms): 2,331 s on 60 vCPUs (Intel Xeon).", "r²SCAN+rVV10 energy and dipole of the stack's lower sheet in VASP, on 2×2 k-points (63 atoms): 4,423 s on 60 vCPUs (Intel Xeon).", "r²SCAN+rVV10 energy and dipole of the stack's upper sheet in VASP, on 2×2 k-points (96 atoms): 2,470 s on 60 vCPUs (AMD EPYC)."]}